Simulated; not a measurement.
{"formula": "RbAuI3", "space_group": "C2/m", "property": "Seebeck coefficient against doping and temperature", "of": {"carriers": "holes"}, "method": {"name": "Boltzmann equation at a constant relaxation time, on r²SCAN's bands with spin–orbit coupling and without rVV10", "program": "The DFT code and BoltzTraP2 26.3.1", "known_error": "In our tests on 18 doped crystals with gaps under 1 eV in r²SCAN, it missed 76 measured coefficients by 24 μV/K in the median, and nine in ten by under 100."}, "notes": ["BoltzTraP2 interpolated the bands from 488 k-points that symmetry leaves distinct, and misses further points near the edges by about 2 meV.", "The undoped values hang on the gap, and the coefficient above all on the assumption that electrons and holes have the same relaxation time. At 300 K they hold only for a perfect crystal, since a real one's defects can outnumber so few carriers.", "Each mass is that of one parabolic band with as many holes and the same conductivity or Seebeck coefficient. Those are of the holes alone, and count the undoped crystal's own among them.", "While one sign of carrier conducts, the coefficient depends on how the relaxation time changes with energy, and not on its length. The second set of values has scattering in proportion to the density of states, which in doped crystals missed measurements by more, nearly always falling short, and sometimes had the wrong sign.", "The highest power factor is sought among the dopings of 10¹⁷ to 10²¹ per cm³ that give the coefficient the carriers' own sign, and leave the Fermi level within 0.5 eV of the gap.", "Doping only moves the Fermi level in the static crystal's bands, which is crude at 10²¹ per cm³. Phonon drag and polarons are left out, and whether the crystal can be so doped or so heated isn't calculated."], "caution": "Some of these results are doubtful; see the notes after them.", "structure": {"cell": {"a": 13.411, "b": 7.923, "c": 8.559, "beta": 119.11}, "sites": [["Rb", "4i", 0.2265, 0, 0.7223], ["Au", "2a", 0, 0, 0], ["Au", "2d", 0, 0.5, 0.5], ["I", "4i", 0.2221, 0, 0.1485], ["I", "8j", 0.0355, 0.2625, 0.3094]], "relaxed_in": "r²SCAN+rVV10", "starting_structure": "a measured one from the Crystallography Open Database"}, "values": {"net_doping_per_cm3": [1e+18, 1e+19, 1e+20, 1e+21], "seebeck_coefficient_microvolt_per_K": {"300 K": [510, 317, 152, 39], "600 K": [87, 412, 238, 69], "900 K": [-182, 3, 267, 99]}, "seebeck_coefficient_with_scattering_by_density_of_states_microvolt_per_K": {"300 K": [423, 230, 65, 9], "600 K": [-183, 305, 152, 14], "900 K": [-295, -221, 163, 38]}, "seebeck_coefficient_by_axis_microvolt_per_K": {"best conducting": {"300 K": [501, 307, 137, 30], "600 K": [-112, 402, 220, 60], "900 K": [-262, -121, 262, 94]}, "second": {"300 K": [524, 331, 173, 48], "600 K": [254, 415, 256, 75], "900 K": [-91, 111, 264, 99]}, "third": {"300 K": [569, 379, 231, 44], "600 K": [614, 481, 289, 88], "900 K": [468, 454, 317, 123]}}, "conductivity_over_relaxation_time_1e18_per_ohm_m_s": {"300 K": [0.059, 0.57, 4.8, 25], "600 K": [0.086, 0.37, 3.3, 20], "900 K": [0.76, 0.66, 2.3, 15]}, "conductivity_over_relaxation_time_by_axis_1e18_per_ohm_m_s": {"best conducting": {"300 K": [0.12, 1.1, 9.2, 36], "600 K": [0.13, 0.64, 5.7, 29], "900 K": [1.4, 1.0, 3.8, 23]}, "second": {"300 K": [0.053, 0.52, 4.6, 33], "600 K": [0.12, 0.39, 3.6, 25], "900 K": [0.85, 0.86, 2.7, 19]}, "third": {"300 K": [0.0062, 0.062, 0.64, 7.6], "600 K": [0.0096, 0.066, 0.66, 5.7], "900 K": [0.048, 0.081, 0.54, 4.4]}}, "undoped_seebeck_coefficient_microvolt_per_K": {"300 K": -295, "600 K": -230, "900 K": -198}, "undoped_seebeck_coefficient_with_scattering_by_density_of_states_microvolt_per_K": {"300 K": -417, "600 K": -385, "900 K": -298}, "undoped_seebeck_coefficient_by_axis_microvolt_per_K": {"best conducting": {"300 K": -636, "600 K": -364, "900 K": -271}, "second": {"300 K": 124, "600 K": -60, "900 K": -112}, "third": {"300 K": 1007, "600 K": 645, "900 K": 466}}, "undoped_conductivity_over_relaxation_time_1e18_per_ohm_m_s": {"300 K": 0.00029, "600 K": 0.095, "900 K": 0.79}, "undoped_conductivity_over_relaxation_time_by_axis_1e18_per_ohm_m_s": {"best conducting": {"300 K": 0.00049, "600 K": 0.17, "900 K": 1.4}, "second": {"300 K": 0.00036, "600 K": 0.11, "900 K": 0.87}, "third": {"300 K": 1.2e-05, "600 K": 0.0052, "900 K": 0.046}}, "undoped_carriers_of_each_sign_per_cm3": {"300 K": 1700000000000000.0, "600 K": 7.1e+17, "900 K": 7.3e+18}, "fermi_level_below_the_valence_band_top_eV": {"300 K": [-0.09, -0.03, 0.05, 0.18], "600 K": [-0.24, -0.13, -0.01, 0.16], "900 K": [-0.29, -0.25, -0.09, 0.13]}, "conductivity_mass_in_electron_masses": {"300 K": [0.48, 0.49, 0.59, 1.1], "600 K": [0.78, 0.79, 0.85, 1.4], "900 K": [1.2, 1.2, 1.2, 1.8]}, "seebeck_mass_in_electron_masses": {"300 K": [1.1, 1.2, 1.3, 1.3], "600 K": [1.4, 1.4, 1.4, 1.2], "900 K": [1.4, 1.4, 1.4, 1.2]}, "highest_power_factor_over_relaxation_time_1e10_W_per_m_K2_s": {"300 K": 12, "600 K": 21, "900 K": 23}, "doping_at_that_power_factor_per_cm3": {"300 K": 2e+20, "600 K": 2e+20, "900 K": 3e+20}, "seebeck_coefficient_at_that_power_factor_microvolt_per_K": {"300 K": 122, "600 K": 174, "900 K": 182}, "gap_of_these_bands_eV": 0.51}, "ground_state": {"method": "r²SCAN+rVV10", "program": "dft", "energy_above_hull_meV_per_atom": 0, "magnetic_order": "none"}, "notes_on_the_results": {"notes": ["The undoped crystal's own electrons and holes change the coefficient by 10 μV/K or more up to 10¹⁹ per cm³ at 600 K and up to 10²⁰ at 900 K, and the second set's often at heavier doping and lower temperature too. Those values, of which some even have their sign reversed, hang on the gap, and on giving electrons and holes the same relaxation time. r²SCAN usually makes a gap too narrow. HSE06 gives these bands a gap of 0.79 eV.", "The bands have a gap of 0.51 eV, against a gap of 0.59 eV without spin–orbit coupling.", "Within 0.3 eV of their top, the valence bands have maxima at the zone-boundary point k = (1, 0, −0.5) (one valley) and at a point near k = (0, 0.4, 0) (2 valleys, 0.09 eV lower). Here k is in the reciprocal axes of the conventional cell. Valleys with a barrier of under 15 meV between them count as one.", "The values without an axis are for grains of all orientations side by side. In so low a symmetry the axes are the conductivity's principal ones, which are found anew at each doping and temperature. It can conduct under 5% as well along the third as it does at best, so the coefficient there is of little use, and a few carriers of the other sign can set it.", "The remaining notes are on the crystal's structure and ground state.", "In our tests on compounds of Rh, Ir, Pd, Pt or Au with oxygen or a halogen, so narrow a gap in r²SCAN+rVV10 was typically 45 to 65% narrower than HSE06's, which may itself be too wide."]}, "run_times": {"this_property": ["r²SCAN single point, 2 runs (10 atoms): 11 s (24 k-points) and 30 s (100 k-points) on 4 vCPUs (AMD EPYC).", "r²SCAN single point with band energies, 2 runs (10 atoms, 60 k-points): 12 s (bands at 59 k-points) and 18 s (bands at 118 k-points) on 16 vCPUs (AMD EPYC).", "r²SCAN single point with band energies, 3 runs (10 atoms, 60 k-points): from 23 s (bands at 15 k-points) to 30 s (bands at 30 k-points) on 4 vCPUs (AMD EPYC), summing to 77 s.", "r²SCAN+SOC single point with band energies, 4 runs (10 atoms, 48 k-points): from 23 s (bands at 33 k-points) to 80 s (bands at 198 k-points) on 16 vCPUs (AMD EPYC), summing to 4.0 min.", "BoltzTraP2, band interpolation and Boltzmann transport (10 atoms, 8 bands, 488 irreducible k-points): 15 s on 4 vCPUs (AMD EPYC).", "BoltzTraP2, band interpolation and search for valleys (10 atoms, 8 bands, 488 irreducible k-points): 12 s on 4 vCPUs (AMD EPYC).", "Together these used 81 vCPU-minutes."]}}